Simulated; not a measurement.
{"fragment": "RuH(PF3)2", "formula": "RuP2HF6", "covered_by": "Si*, 12 in the cell, or 12.3 a nm²", "face": "CsCl-type RuSi(110)", "about": "Part of a network of reactions for the thermal atomic layer deposition of RuSi on itself. The slab was cut from the crystal at rev-vdW-DF2's lattice (a = 2.931 Å), and is 6.3 Å thick, with its lowest 50% of atoms held and Ru and Si outermost. In rev-vdW-DF2 it had the lowest surface energy of 8 endings of 5 low-index faces that aren't polar, each in its smallest cell, at chemical potentials midway between those of the film's equilibria with its two neighbouring solids. In rev-vdW-DF2's tests of this slab with Cl, CO and an adatom, a finer k-mesh than the energies' moved an energy of adsorption by up to 0.03 eV (1.5%), a wider cell (where the site was the same) by 0.02 eV (1.1%), and more held layers by 0.04 eV (2.2%), where the percentages are of those energies' mean size. The film is taken to be this form of the crystal, though it may grow in another, or be amorphous.", "method": "Plane-wave PAW DFT in our DFT code. rev-vdW-DF2 made the structures and vibrations, from starts that learned potentials proposed, and r²SCAN+rVV10, optB88-vdW and RPBE are single points on those structures. optB88-vdW is close kin to rev-vdW-DF2, so their agreement shows little. RPBE has no dispersion, so it binds large fragments too weakly, to the slab and to each other. A star marks what is adsorbed. Energies are electronic, with no zero-point energy unless they say so. PET-MAD ran with D3 dispersion. The slab is Ru32Si32, with its lowest 32 atoms held, in a cell of 0.97 nm² by 25 Å, with a dipole correction. Its k-mesh is 2×2 shifted for structures and 3×3 for energies, which are extrapolated from a Gaussian smearing of 0.2 eV. Each energy had a search for lower electronic states. rev-vdW-DF2's also tested for a magnet, and the other methods have spin only where it found one. In a bond or a structure the slab's atoms are marked (s) and the layer's (l), and z is from the slab's highest atom under the layer alone. Atoms count as bonded within 1.22 times the sum of their covalent radii plus 0.1 Å, and hollows of different stacking aren't told apart. Wavenumbers are with the slab held still, so by the reduced mass the stretch of a bond to one of its atoms is too low, by up to about half where that atom is much the lighter. The layer is held still too, so the stretch of a heavy atom's bond to one of its light atoms can be several times too low. The layer serves as the surface. Its atoms stay near their places in the lowest arrangement found in which all touch the slab, and none of the slab's moves by over about 1.8 Å. Each energy is taken against that layer alone. Whatever the equation names is added to the whole layer. Whether such a layer would form, or last at a process's temperature, isn't tested here.", "the_layer_alone_in_rev-vdW-DF2": {"copies_by_their_bonds": {"Si to 1 Ru and 1 Si": 8, "Si to 2 Ru and 1 Si": 3, "Si to 1 Ru": 1}, "contacts_of_bonding_length_between_copies": {"Si–Si": 17}}, "known_errors": ["Against 9 binding energies of H, O and small molecules on Ru, Rh and Ir, derived from measurements, the mean absolute error was 0.33 eV (29% of the mean size) in rev-vdW-DF2, 0.49 (43%) in r²SCAN+rVV10, 0.33 (29%) in optB88-vdW and 0.29 (25%) in RPBE. In rev-vdW-DF2, all of them were too strong. RPBE's error is mostly that of NH₃ and two alkanes, which it binds too weakly or not at all. In rev-vdW-DF2, 7 differences between them of over 0.2 eV (0.61 on average) were 25% off, and 100% had the right sign. So rev-vdW-DF2 missed our pass mark (0.2 eV and 25%, with differences under 50% off and 85% right in sign). Trends between faces are barely tested. No measured case had a halogen, a precursor or a large ligand, or was on Mo or a compound.", "In all 26 whole reactions that were checked against tabulated enthalpies (of metal halides, carbonyls and RuO₄), all four methods put the way from the gaseous precursor to the film too far uphill, by a mean 1.6 to 1.9 eV a molecule (47% to 57% of the mean size). Their spread doesn't show this error, and how it's shared among the steps is unknown.", "That check is of clean faces. Among spectators only two values were checked, water's binding among O on Ru and CO's barrier to burning among O on Rh (with 0.44 of a layer, against the measured 0.5), and the mean absolute error was 0.18 eV (20% of the mean size) in rev-vdW-DF2, 0.33 (37%) in r²SCAN+rVV10, 0.18 (21%) in optB88-vdW and 0.27 (30%) in RPBE. These are too few for a pass.", "A lower arrangement may exist. A fragment that is no step's reactant has seldom had such a start.", "Of 161 random states and tops on covered faces, a search twice as long from another seed found one lower by over 0.1 eV for 29 (18%), by 1.12 eV at most, and only a higher one for 25. It found one for 1 of the 2 that had none.", "In 14 random cases with no spin in the narrower cells, VASP's r²SCAN+rVV10 gave the saddles' heights over their two ends within 0.008 eV of this program's on average (1.0% of their mean size), and 0.04 eV at worst."], "search": "The learned potential PET-MAD relaxed 112 starts, and then 96 changes to the lowest. Another learned potential relaxed the lowest again, with more starts. DFT relaxed 5 of the proposed structures.", "reaction": "Ru(solid) + 6 HF(g) + 2 PH3(g) → RuH(PF3)2* + 5.5 H2(g)", "its_energy_eV": {"covered": {"rev-vdW-DF2": -5.43, "r²SCAN+rVV10": -6.38, "optB88-vdW": -5.69, "RPBE": -3.58, "range": "2.80 eV, 53% of their mean size (0.95 eV without RPBE)", "signs": "agree"}, "clean": {"rev-vdW-DF2": -4.98, "r²SCAN+rVV10": -5.77, "optB88-vdW": -5.29, "RPBE": -3.19}}, "rise_from_the_clean_face_eV": {"rev-vdW-DF2": -0.46, "r²SCAN+rVV10": -0.61, "optB88-vdW": -0.41, "RPBE": -0.4, "range": "0.21 eV, 45% of their mean size (0.20 eV without RPBE)", "signs": "agree"}, "in_rev-vdW-DF2": {"bonded": "Ru to 1 Ru and 3 Si; H to 1 Si", "bonded_on_the_clean_face": "Ru to 2 Ru and 2 Si; H to 1 Ru", "bonds_to_the_slab_Å": {"Ru1–Si(l)": [2.4, 2.41, 2.43], "Ru1–Ru(s)": [3.13], "H10–Si(l)": [1.9]}, "own_bonds_Å": {"Ru1–P3": 2.19, "F2–P3": 1.58, "P3–F4": 1.58, "P3–F5": 1.58, "Ru1–P7": 2.21, "F6–P7": 1.58, "P7–F8": 1.58, "P7–F9": 1.59, "Ru1–H10": 1.7}, "bader_charge_e": -0.66, "bader_charges_e": {"Ru1": -0.32, "F2": -0.8, "P3": 2.39, "F4": -0.79, "F5": -0.8, "F6": -0.8, "P7": 2.33, "F8": -0.8, "F9": -0.83}, "work_function_eV": {"the_layer_alone": 4.5, "with_it": 4.8}, "wavenumbers_cm-1": "25 43 46 47 67 73 97 124 150 197 200 215 256 281 301 347 352 366 369 461 487 503 628 773 793 807 815 819 849 1695", "structure_Å": "Ru1 0.00 0.00 3.26; F2 2.65 -0.30 5.16; P3 1.14 -0.72 4.99; F4 0.66 -0.28 6.43; F5 1.32 -2.26 5.30; F6 -2.08 1.33 5.43; P7 -1.88 0.14 4.41; F8 -2.23 -1.03 5.42; F9 -3.32 0.23 3.73; H10 0.69 1.49 3.70; Ru(s) 0.11 0.76 0.23; Si(l) -0.40 2.17 2.29; Si(l) -0.78 -2.09 2.29; Si(l) 1.93 -0.32 1.87"}, "doubts": ["Some of these results are doubtful; see the notes after them."], "notes_on_the_results": {"doubts": ["RuH(PF3)2* moves an atom of the slab or the layer by 1.45 Å, so it doesn't simply lie on the face as that was cut."]}, "run_times": ["a search for a fragment's layers with the learned potential PET-MAD (84 atoms): 1,604 s on 16 vCPUs (AMD EPYC).", "anneals by molecular dynamics, and relaxations with a learned potential, and not DFT (76 atoms): 107 s on one shared H100.", "relaxations with a learned potential, and not DFT, 2 runs (76 to 86 atoms): 1 to 27 s each on one shared H100.", "rev-vdW-DF2 relaxation of a slab in our DFT code, 10 runs (76 to 86 atoms): 33 to 412 s each on 16 vCPUs (AMD EPYC, Intel Xeon).", "rev-vdW-DF2 single point on a slab in our DFT code, with a search for lower electronic states, 5 runs (76 to 86 atoms): 64 to 529 s each on 16 vCPUs (AMD EPYC, Intel Xeon).", "a search for a fragment's poses with the learned potential PET-MAD (86 atoms): 929 s on 16 vCPUs (Intel Xeon).", "r²SCAN+rVV10 single point on a slab in our DFT code, with a search for lower electronic states, 2 runs (76 to 86 atoms): 120 to 155 s each on 16 vCPUs (AMD EPYC, Intel Xeon).", "optB88-vdW single point on a slab in our DFT code, with a search for lower electronic states, 2 runs (76 to 86 atoms): 27 to 60 s each on 16 vCPUs (AMD EPYC, Intel Xeon).", "RPBE single point on a slab in our DFT code, with a search for lower electronic states, 2 runs (76 to 86 atoms): 57 to 80 s each on 16 vCPUs (Intel Xeon).", "rev-vdW-DF2 force constants of an adsorbate by finite differences in our DFT code, 2 runs (86 atoms): 457 to 884 s each on 16 vCPUs (Intel Xeon)."]}